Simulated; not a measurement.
{"formula": "La3BeScS7", "space_group": "P6_3", "property": "effective masses", "method": {"name": "r²SCAN without spin–orbit coupling or phonons, as the bare bands' conductivity masses, averaged over each edge's carriers at 300 K", "program": "The DFT code and BoltzTraP2 26.3.1", "known_error": "In our tests against HSE06 with spin–orbit coupling, r²SCAN's mean masses were 8% off for the electrons of 12 semiconductors and 13% off for the holes of nine, which were mostly too light."}, "notes": ["A carrier's mass is the harmonic mean over directions.", "The distance to the next band is the least at one k-point, among the states within 0.1 eV of the edge.", "Values are capped at 50 mₑ. A heavier mass is only rough, and the interpolation's noise can make it far too light.", "The remaining notes are on the crystal's structure and ground state.", "The gap in r²SCAN is typically 20 to 30% too narrow, by our tests."], "structure": {"cell": {"a": 10.244, "c": 6.107}, "sites": [["La", "6c", 0.1398, 0.3942, 0], ["Be", "2b", "1/3", "2/3", 0.4121], ["Sc", "2a", 0, 0, 0.2916], ["S", "2b", "1/3", "2/3", 0.7605], ["S", "6c", 0.082, 0.2292, 0.5438], ["S", "6c", 0.1141, 0.5938, 0.2819]], "relaxed_in": "r²SCAN", "starting_structure": "a calculated one from the Materials Project"}, "values": {"electron_mass_mₑ": 1.2, "electron_masses_by_direction_mₑ": {"in the ab plane": "over 50", "along c": 0.41}, "electron_density_of_states_mass_mₑ": 4.5, "effective_density_of_conduction_states_at_300_K_per_cm3": 2.4e+20, "conduction_bottom_at": "K", "distance_to_the_next_conduction_band_eV": 0.99, "hole_mass_mₑ": 1.1, "hole_masses_by_direction_mₑ": {"in the ab plane": 1.2, "along c": 0.91}, "hole_density_of_states_mass_mₑ": 1.9, "effective_density_of_valence_states_at_300_K_per_cm3": 6.4e+19, "valence_top_at": "Γ", "distance_to_the_next_valence_band_eV": 0.0}, "ground_state": {"method": "r²SCAN", "program": "dft", "energy_above_hull_meV_per_atom": 59, "magnetic_order": "none"}, "notes_on_the_results": {"notes": ["Electrons, whose edge lies at K: 200 mₑ in the ab plane and 0.41 along c, with a harmonic mean of 1.21. Their density-of-states mass, with all bands and valleys, is 4.52 mₑ. At the edge's own wavevector, the next band lies 1.13 eV higher. Among the states within 0.1 eV of the edge, that vertical distance falls to about 0.99 eV."]}, "run_times": {"this_property": ["r²SCAN single point with band energies, 5 runs (24 atoms, 36 k-points): from 19 s (bands at 16 k-points) to 1.7 min (bands at 320 k-points) on 16 vCPUs (AMD EPYC), summing to 5.5 min.", "r²SCAN single point with band energies, 2 runs (24 atoms, 36 k-points): 30 s (bands at 1 k-point) and 43 s (bands at 9 k-points) on 4 vCPUs (AMD EPYC).", "BoltzTraP2, band interpolation and Boltzmann transport (24 atoms, 6 bands, 223 irreducible k-points): 7 s on 4 vCPUs (Intel Xeon).", "Together these used 93 vCPU-minutes."]}}